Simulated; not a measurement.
{"series": "Core levels of the products of the adsorption of the methylchlorosilanes on bare amorphous InGaZnO₄", "what_changes": "the number of Cl", "about": "These values are gathered from the members' own records, and the series may have further members that aren't given here. A pair of members is compared in the methods that have both. The methods disagree on it if two put it in opposite orders, each by more than any stated margin, and it's otherwise too close to tell if one is within that margin. Signs are counted likewise. A percentage is null where the mean size is within the margin. Agreement between methods doesn't show that they're right.", "quantities": [{"quantity": "Si 2p3/2 binding energy from the clean face's vacuum level, in eV", "methods_and_checks": ["Plane-wave PAW DFT in VASP 6.6.1, as the difference of total energies with and without a core hole, corrected on a surface for the hole's periodic images. Each functional takes the same structure, which r²SCAN+rVV10 in our DFT code relaxed, mostly from a learned potential's proposal. Each element's binding energies are tied to one measured line, so the functionals' agreement on their size shows little, and it's their changes between members that test them. The runs have a frozen core, and on our test molecules r²SCAN's 2p shifts of Al, Si, P and S were on average 6 to 7% larger than all-electron PySCF's, by up to 0.6 eV, and some metals' were off by as large a share or more. A small shift whose initial- and final-state parts nearly cancel can be off by a larger one. A member with unlike atoms of an element gives the sort that its note names. Unless the quantity names an element, that atom can be of another element from one member to the next, as the one that binds comes first. Outside metals each face has its own zero, its vacuum level, so a change of binding energy between faces includes that of their potentials, and spectra wouldn't show it as it stands. Members can differ in their site and coverage, and their own records have the known errors."], "members": [{"member": "SiMe3Cl", "note": "2p3/2 of Si in C3H9Si, bonded to 3 C, and to O of the surface; its sort is unchecked against measurements", "r²SCAN": 106.95, "HSE06": 107.04, "PBEsol": 106.82}, {"member": "SiCl4", "note": "2p3/2 of Si in Cl3Si, bonded to 3 Cl, and to O of the surface; its sort is unchecked against measurements", "r²SCAN": 109.18, "HSE06": 109.31, "PBEsol": 108.88}], "agreement": {"margin": 0.1, "all methods": {"on_each_member's_sign": {"agree": 2, "disagree": 0}, "on_each_pair's_order": {"agree": 1, "disagree": 0}}, "HSE06 against r²SCAN": {"on_each_member's_sign": {"agree": 2, "disagree": 0}, "on_each_pair's_order": {"agree": 1, "disagree": 0}, "mean_difference": 0.11, "mean_absolute_difference_as_percent_of_the_mean_size": 0.1, "mean_absolute_difference_in_changes_between_members_as_percent_of_their_mean_size": 1.8}, "PBEsol against r²SCAN": {"on_each_member's_sign": {"agree": 2, "disagree": 0}, "on_each_pair's_order": {"agree": 1, "disagree": 0}, "mean_difference": -0.215, "mean_absolute_difference_as_percent_of_the_mean_size": 0.2, "mean_absolute_difference_in_changes_between_members_as_percent_of_their_mean_size": 7.6}}}, {"quantity": "shift of the named atom's line from the free molecule's, in eV", "methods_and_checks": ["Plane-wave PAW DFT in VASP 6.6.1, as the difference of total energies with and without a core hole, corrected on a surface for the hole's periodic images. Each functional takes the same structure, which r²SCAN+rVV10 in our DFT code relaxed, mostly from a learned potential's proposal. Each element's binding energies are tied to one measured line, so the functionals' agreement on their size shows little, and it's their changes between members that test them. The runs have a frozen core, and on our test molecules r²SCAN's 2p shifts of Al, Si, P and S were on average 6 to 7% larger than all-electron PySCF's, by up to 0.6 eV, and some metals' were off by as large a share or more. A small shift whose initial- and final-state parts nearly cancel can be off by a larger one. A member with unlike atoms of an element gives the sort that its note names. Unless the quantity names an element, that atom can be of another element from one member to the next, as the one that binds comes first. Outside metals each face has its own zero, its vacuum level, so a change of binding energy between faces includes that of their potentials, and spectra wouldn't show it as it stands. Members can differ in their site and coverage, and their own records have the known errors."], "members": [{"member": "SiMe3Cl", "note": "2p3/2 of Si in C3H9Si, bonded to 3 C, and to O of the surface; counted from free SiMe3Cl's Si bonded to 3 C and Cl; its sort is unchecked against measurements", "r²SCAN": 0.03, "HSE06": 0.09, "PBEsol": -0.07}, {"member": "SiCl4", "note": "2p3/2 of Si in Cl3Si, bonded to 3 Cl, and to O of the surface; counted from free SiCl4's Si bonded to 4 Cl; its sort is unchecked against measurements", "r²SCAN": -1.02, "HSE06": -0.97, "PBEsol": -1.1}], "agreement": {"margin": 0.1, "all methods": {"on_each_member's_sign": {"agree": 1, "disagree": 0, "too_close_to_tell": 1}, "on_each_pair's_order": {"agree": 1, "disagree": 0}}, "HSE06 against r²SCAN": {"on_each_member's_sign": {"agree": 1, "disagree": 0, "too_close_to_tell": 1}, "on_each_pair's_order": {"agree": 1, "disagree": 0}, "mean_difference": 0.055, "mean_absolute_difference_as_percent_of_the_mean_size": 10.5, "mean_absolute_difference_in_changes_between_members_as_percent_of_their_mean_size": 1.0}, "PBEsol against r²SCAN": {"on_each_member's_sign": {"agree": 1, "disagree": 0, "too_close_to_tell": 1}, "on_each_pair's_order": {"agree": 1, "disagree": 0}, "mean_difference": -0.09, "mean_absolute_difference_as_percent_of_the_mean_size": 17.1, "mean_absolute_difference_in_changes_between_members_as_percent_of_their_mean_size": 1.9}}}, {"quantity": "Cl 2p3/2 binding energy from the clean face's vacuum level, in eV", "methods_and_checks": ["Plane-wave PAW DFT in VASP 6.6.1, as the difference of total energies with and without a core hole, corrected on a surface for the hole's periodic images. Each functional takes the same structure, which r²SCAN+rVV10 in our DFT code relaxed, mostly from a learned potential's proposal. Each element's binding energies are tied to one measured line, so the functionals' agreement on their size shows little, and it's their changes between members that test them. The runs have a frozen core, and on our test molecules r²SCAN's 2p shifts of Al, Si, P and S were on average 6 to 7% larger than all-electron PySCF's, by up to 0.6 eV, and some metals' were off by as large a share or more. A small shift whose initial- and final-state parts nearly cancel can be off by a larger one. A member with unlike atoms of an element gives the sort that its note names. Unless the quantity names an element, that atom can be of another element from one member to the next, as the one that binds comes first. Outside metals each face has its own zero, its vacuum level, so a change of binding energy between faces includes that of their potentials, and spectra wouldn't show it as it stands. Members can differ in their site and coverage, and their own records have the known errors."], "members": [{"member": "SiMe3Cl", "note": "2p3/2 of Cl, bonded to 2 Zn of the surface; its sort is unchecked against measurements", "r²SCAN": 204.67, "HSE06": 204.7, "PBEsol": 204.64}, {"member": "SiCl4", "note": "2p3/2 of Cl in Cl3Si, bonded to Si, and to Zn of the surface; its sort is unchecked against measurements", "r²SCAN": 206.35, "HSE06": 206.42, "PBEsol": 206.2}], "agreement": {"margin": 0.1, "all methods": {"on_each_member's_sign": {"agree": 2, "disagree": 0}, "on_each_pair's_order": {"agree": 1, "disagree": 0}}, "HSE06 against r²SCAN": {"on_each_member's_sign": {"agree": 2, "disagree": 0}, "on_each_pair's_order": {"agree": 1, "disagree": 0}, "mean_difference": 0.05, "mean_absolute_difference_as_percent_of_the_mean_size": 0.0, "mean_absolute_difference_in_changes_between_members_as_percent_of_their_mean_size": 2.4}, "PBEsol against r²SCAN": {"on_each_member's_sign": {"agree": 2, "disagree": 0}, "on_each_pair's_order": {"agree": 1, "disagree": 0}, "mean_difference": -0.09, "mean_absolute_difference_as_percent_of_the_mean_size": 0.0, "mean_absolute_difference_in_changes_between_members_as_percent_of_their_mean_size": 7.1}}}, {"quantity": "shift from the substrate's own line, of a surface atom that the species has changed, in eV", "methods_and_checks": ["Plane-wave PAW DFT in VASP 6.6.1, as the difference of total energies with and without a core hole, corrected on a surface for the hole's periodic images. Each functional takes the same structure, which r²SCAN+rVV10 in our DFT code relaxed, mostly from a learned potential's proposal. Each element's binding energies are tied to one measured line, so the functionals' agreement on their size shows little, and it's their changes between members that test them. The runs have a frozen core, and on our test molecules r²SCAN's 2p shifts of Al, Si, P and S were on average 6 to 7% larger than all-electron PySCF's, by up to 0.6 eV, and some metals' were off by as large a share or more. A small shift whose initial- and final-state parts nearly cancel can be off by a larger one. A member with unlike atoms of an element gives the sort that its note names. Unless the quantity names an element, that atom can be of another element from one member to the next, as the one that binds comes first. Outside metals each face has its own zero, its vacuum level, so a change of binding energy between faces includes that of their potentials, and spectra wouldn't show it as it stands. Members can differ in their site and coverage, and their own records have the known errors."], "members": [{"member": "SiMe3Cl", "note": "2p3/2 of surface Zn bonded to 3 O, and to Cl of the species; its sort is unchecked against measurements", "r²SCAN": 0.31, "HSE06": 0.3, "PBEsol": 0.33}, {"member": "SiCl4", "note": "2p3/2 of surface Zn bonded to 3 O, and to Cl of the species; its sort is unchecked against measurements", "r²SCAN": 0.48, "HSE06": 0.49, "PBEsol": 0.47}], "agreement": {"margin": 0.1, "all methods": {"on_each_member's_sign": {"agree": 2, "disagree": 0}, "on_each_pair's_order": {"agree": 1, "disagree": 0}}, "HSE06 against r²SCAN": {"on_each_member's_sign": {"agree": 2, "disagree": 0}, "on_each_pair's_order": {"agree": 1, "disagree": 0}, "mean_difference": 0.0, "mean_absolute_difference_as_percent_of_the_mean_size": 2.5, "mean_absolute_difference_in_changes_between_members_as_percent_of_their_mean_size": 11.8}, "PBEsol against r²SCAN": {"on_each_member's_sign": {"agree": 2, "disagree": 0}, "on_each_pair's_order": {"agree": 1, "disagree": 0}, "mean_difference": 0.005, "mean_absolute_difference_as_percent_of_the_mean_size": 3.8, "mean_absolute_difference_in_changes_between_members_as_percent_of_their_mean_size": 17.6}}}]}